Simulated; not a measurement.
{"formula": "Sr2RuO4", "space_group": "I4/mmm", "property": "sound speeds, the Debye temperature, and rough estimates of the thermal conductivity", "method": {"name": "Christoffel's equation for sound, starting from the crystal as relaxed in vdW-DF2", "program": "VASP 6.6.1", "run_in": "vdW-DF2", "by_quantity": ["Debye temperature, longitudinal speed of sound, transverse speed of sound: vdW-DF2, from the elastic constants"], "in_general": "The elastic constants, from strained cells in the ground state's own method, give the speeds and the Debye temperature. Cahill's model gives the conductivity of a glass, and Slack's formula a rough one for the crystal, with no scattering calculated and the anharmonicity guessed from Poisson's ratio. In our test on 51 measured crystals, with r²SCAN's elastic constants, Slack's was typically off by a factor of 2.6, either way. The ground state's own program gives the stresses. Our own scripts fit the elastic constants to them, and apply the published formulas.", "caveats": ["The ground state's runs didn't search the filling of the open d or f shell, so a state of lower energy, perhaps with a gap, may have been missed."]}, "values": {"longitudinal_sound_speed_of_a_polycrystal_in_km/s": 6.11, "shear_sound_speed_of_a_polycrystal_in_km/s": 3.37, "Debye_mean_of_the_sound_speeds_in_km/s": 3.75, "highest_sound_speed_in_any_direction_in_km/s": 6.34, "lowest_sound_speed_in_any_direction_in_km/s": 3.11, "acoustic_impedance_of_a_polycrystal_in_MRayl": 33.5, "Debye_temperature_from_the_elastic_constants_in_K": 456, "least_lattice_thermal_conductivity_at_300_K_by_Cahill's_model_in_W/(m_K)": 1.03, "lattice_thermal_conductivity_at_300_K_by_Slack's_formula_in_W/(m_K)": null}, "structure": {"cell": {"a": 3.961, "c": 13.133}, "sites": [["Sr", "4e", 0, 0, 0.3518], ["Ru", "2a", 0, 0, 0], ["O", "4c", 0, 0.5, 0], ["O", "4e", 0, 0, 0.1634]], "relaxed_in": "vdW-DF2", "starting_structure": "a measured one from the Crystallography Open Database"}, "notes_on_the_results": {"notes": ["Sound, from the elastic constants by VASP's vdW-DF2: in a polycrystal 6.11 km/s lengthwise and 3.37 in shear, from a bulk modulus of 122 GPa, a shear modulus of 62.4 GPa and a density of 5.49 g/cm³. Its acoustic impedance is 33.5 MRayl.", "The three waves' speeds in km/s are 6.34, 3.28 and 3.11 along a; 6.19, 3.28 and 3.28 along c. Over all directions they range from 3.11 to 6.34.", "Debye temperature: 456 K, from a mean speed of 3.75 km/s, which is over the single crystal's directions and weights the slowest waves most.", "Cahill's model gives 1.03 W/(m K) at 300 K for the conductivity that its lattice would have as a glass, which is roughly the least that it could have.", "In vdW-DF2 it is a metal, whose electrons carry and scatter heat, so Slack's estimate is left out."]}, "run_times": {"this_calculation": ["The learned potential PET-OMat, finite-difference Hessian to precondition DFT's relaxation, 7 runs (28 atoms): 12 to 13 s each on 4 vCPUs (AMD EPYC), summing to 88 s.", "VASP, vdW-DF2 relaxation in a fixed cell for the elastic constants, 7 runs (28 atoms, 9×9×9 k-mesh, spin-polarised): from 69 min (2 steps) to 6.2 h (5 steps) on 32 vCPUs, summing to 26 h.", "Together these used 842 vCPU-hours."]}}